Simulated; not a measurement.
{"formula": "Er2HfS5", "space_group": "Pnma", "property": "point defect", "of": {"defect": "F on S's site", "site": ["S", "8d", 0.0956, 0.036, 0.6598]}, "method": {"name": "HSE06 supercell at one k-point, with the atoms held where r²SCAN left them after a search in PBEsol, and corrected for its size", "program": "VASP 6.6.1, with our DFT code for the band gap and the permittivities, and pydefect 0.10.1 for the correction"}, "notes": ["Only the nearest neighbours are listed, so longer bonds may be left out.", "A shallow level's depth isn't the hybrid's own, since the model takes its mass and permittivity from the study in r²SCAN.", "The remaining notes are on the crystal's structure and ground state.", "Er is calculated as trivalent, with its 4f electrons held in the core, so their moment and levels are left out. Its PAW file is pslibrary's, regenerated with an added f projector that was set by agreement with VASP.", "The gap in r²SCAN is typically 20 to 30% too narrow, by our tests.", "The ground state's values with spin–orbit coupling are our DFT code's without it, plus the changes that VASP finds in r²SCAN, since our DFT code can't add it with our PAW files that hold 4f electrons in the core."], "caution": "Some of these results are doubtful; see the notes after them.", "structure": {"cell": {"a": 11.498, "b": 7.657, "c": 7.207}, "sites": [["Er", "8d", 0.1793, 0.003, 0.0191], ["Hf", "4c", 0.4951, 0.25, 0.0757], ["S", "4c", 0.2078, 0.25, 0.3081], ["S", "4c", 0.3193, 0.25, 0.8299], ["S", "4c", 0.497, 0.25, 0.4485], ["S", "8d", 0.0956, 0.036, 0.6598]], "relaxed_in": "r²SCAN", "starting_structure": "a calculated one from the Materials Project"}, "values": {"host_band_gap_eV": 2.08, "stable_charges": [1, 0], "transition_levels": [{"charges": "+1/0", "above_valence_band_eV": 2.05, "below_conduction_band_eV": 0.03, "kind": "shallow donor"}]}, "ground_state": {"method": "r²SCAN", "program": "our DFT code", "energy_above_hull_meV_per_atom": 25, "magnetic_order_without_4f_moments": "none"}, "notes_on_the_results": {"notes": ["Charges from +1 to −1 were calculated, in a supercell of 64 atoms whose images lie 10.5 Å apart. There, at one mean-value k-point, away from Γ, VASP relaxed twelve defect structures with PBEsol, and then, with r²SCAN, the best at each charge that the defect held. A relaxation stops, often at its first step in the second functional, once it is predicted to gain under 4 meV more in the first or 8 meV in the second, and that gain is counted. One that runs out of steps may have up to 50 meV left. The size correction (after Kumagai and Oba) uses a static permittivity of 16.8 to 19.1 by axis. Of three sites it is on the one that is lowest at a charge of +1, by 0.34 and 0.35 eV in PBEsol. Its other charges were started only there, and on another site its levels may differ. Of the four sites that S has, only three were calculated.", "VASP then ran HSE06 on two of the defect's structures and on the perfect cell, with the atoms held. Those are the states that were stable in r²SCAN or might become so, and the hybrid hasn't tested any other charge. The valence-band top is the perfect cell's highest level, moved by r²SCAN's step from its k-point to the true top, and the gap of 2.1 eV is HSE06's by our DFT code. These values leave out spin–orbit coupling, which narrows the ground state's gap by 0.05 eV. The 4f electrons of Er are held in the core, so any band edge, level or trapping that they would bring is left out.", "As the Fermi level rises through the gap, the defect's charge goes from +1 to 0. (+1/0) is shallow: no deeper state of its electron was found, and a hydrogen-like model with a calculated band mass of 0.7 free-electron masses binds it by roughly 0.03 eV. No negative state was found to be stable in the gap.", "Counting from the valence-band top, the study from r²SCAN's energies, in the same gap, has (+1/0) shallow, about 0.03 eV from the conduction-band bottom by a hydrogen-like model.", "At a charge of +1, it has 1 Hf at 2.07 Å and 1 Er at 2.64 Å, where S had 2 Hf at 2.50 to 2.63 Å and 2 Er at 2.78 Å (of which 1 Er is now 3.07 Å away and 1 Hf is now 2.96 Å away), and lies 0.4 Å off the site.", "In HSE06 some of the charge is in a band at a charge of 0, so that state is left out.", "At a charge of −1 the extra electrons spread widely from each of the search's usual starting structures that settled in PBEsol, whose conduction band lies too low. So four distorted starting structures were relaxed again at a k-point where that band lies 0.36 eV higher. None gave a settled structure with those electrons localised in the gap. A DX centre isn't ruled out.", "These further numbers aren't settled. A state at a charge of 0 isn't counted, since some of the charge is in a band. If it is counted, then by HSE06's own states, at +1 and 0, (+1/0) lies 0.02 eV below the conduction-band bottom. The energy of so spread an electron depends on the cell. At its one k-point, the perfect crystal's lowest empty level lies 0.19 eV above the conduction-band bottom, and the electron gains up to 0.10 eV by exchange with itself."], "on_the_method": {"known_error": "Twenty donors' levels were 0.13 eV from measured ones on average, but the eight deeper than 0.1 eV were 0.3 off and the worst 1.2."}}, "run_times": {"this_property": ["Our DFT code, r²SCAN single point (32 atoms, 18 k-points): 33 s on 4 vCPUs (Intel Xeon).", "Our DFT code, HSE06 single point (32 atoms, 18 k-points): 3.0 min on 32 vCPUs (Intel Xeon).", "Our DFT code, r²SCAN single point with band energies (32 atoms, 32 k-points, bands at 4 k-points): 16 s on 16 vCPUs (AMD EPYC).", "Our DFT code, r²SCAN DFPT Γ-point phonons, permittivity and Born charges with their ground state (32 atoms, 24 k-points, 144-point k-mesh for the field's response in a reduced basis): 31 min on 16 vCPUs (AMD EPYC).", "pydefect, finite-size charge corrections, 12 runs: 2 to 3 s each on 4 vCPUs, summing to 32 s.", "Its runs, timed or not, include those on the perfect crystal, and the semilocal search for the defect's structures."]}}